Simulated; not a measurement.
{"formula": "Y2Mg3Pd4", "space_group": "P-3m1", "property": "orbital make-up of the electronic states", "method": {"name": "r²SCAN, with Löwdin's projections of the states", "program": "our DFT code", "known_error": "In our tests on 61 crystals, our DFT code and VASP agreed within 0.05 eV on a centre and 1 point on a share nine times in ten, but another choice of orbitals often changes a share by 10 to 60% of itself, and typically moves a centre by 0.1 eV, or by 0.3 for an early metal's d and 0.7 for a metal's p."}, "notes": ["Our DFT code projects the states on free atoms' orbitals, made orthogonal by Löwdin's method, and our own script averages over energy, so counts and shares are approximate.", "A shell's centre is the mean energy of the middle 80% of its filled states, over all its element's atoms, and its marks are the means around their 10% and 90% points. Its count includes its share of the bonds, so a formally empty shell has one too.", "Energies are from the Fermi level, and states are counted down to −12 eV, or −17 for Y 4d. A shell may have gaps between its marks, so its centre is a mean and needn't be a level. Weight in a distant band can pull a mark far out, and the centre too.", "Densities of states are of both spins, and are converged to about 5%, except beside narrow peaks and in dips. Those at the Fermi level are averaged over about 0.1 eV, so beside a steep edge they take in its tail.", "The d shell of Y is wide enough to take in part of the neighbours' states, so its weight in the filled states and at the Fermi level can be too high."], "caution": "Some of these results are doubtful; see the notes after them.", "structure": {"cell": {"a": 4.693, "c": 9.091}, "sites": [["Y", "2d", "1/3", "2/3", 0.2137], ["Mg", "1a", 0, 0, 0], ["Mg", "2d", "1/3", "2/3", 0.58], ["Pd", "2c", 0, 0, 0.3503], ["Pd", "2d", "1/3", "2/3", 0.8962]], "relaxed_in": "r²SCAN", "starting_structure": "a calculated one from the Alexandria database"}, "values": {"filled_shells": {"Y 4d": {"electrons_per_atom": 2.2, "centre_eV": -2.5, "lower_mark_eV": -4.5, "upper_mark_eV": -0.3}, "Pd 4d": {"electrons_per_atom": 9.4, "centre_eV": -3.28, "lower_mark_eV": -4.2, "upper_mark_eV": -2.2}}, "states_at_the_fermi_level_per_eV_per_atom": 0.51, "mean_states_per_eV_per_atom_in_ranges_from_the_fermi_level": {"−1.5 to 0 eV": 0.4, "−0.3 to 0 eV": 0.49, "0 to 0.3 eV": 0.59, "0 to 1.5 eV": 0.5}, "shares_at_the_fermi_level_percent": {"Y 4d": 38, "Pd 4d": 15, "the rest": 47}, "states_at_the_fermi_level_per_eV_per_atom_of_its_element": {"Y 4d": 0.86, "Pd 4d": 0.17}}, "ground_state": {"method": "r²SCAN", "program": "our DFT code", "energy_above_hull_meV_per_atom": 78, "magnetic_order": "none"}, "notes_on_the_results": {"notes": ["Within 1.5 eV of the Fermi level the density of states, per eV and atom and averaged over about 0.1 eV, is highest (0.62) at +0.25 eV. Within 1.5 eV of the Fermi level it is lowest (0.27) at −1.40 eV.", "The rest of the states lies in shells that aren't named, such as most elements' outer s, or in no orbital, as between the atoms. At the Fermi level it is so large that the named shells are a poor description. Most metals' empty p shells aren't projected on, so their neighbours' counts and shares take in part of that weight."]}, "run_times": {"this_property": ["Our DFT code, r²SCAN single point with density of states (9 atoms, 324 k-points, 2,048-point k-mesh for the density of states): 16 s on 16 vCPUs (AMD EPYC)."]}}